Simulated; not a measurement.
{"property": "binding of a point defect to a dislocation", "host": "GaSb", "host_structure": "zinc-blende", "dislocation": "90° Shockley partial", "burgers_vector": "1/6⟨112⟩, 2.50 Å long", "line": "⟨110⟩", "glide_plane": "{111}", "core": "Ga core", "form": "glide set, with the double-period reconstruction", "defect": "Si in place of Sb", "series": ["Substitutes for Sb, and its vacancy, at the 90° Shockley partial (Ga core; double period) in GaSb, by defect", "Si in place of Sb at the dislocations of GaSb, by dislocation"], "definition": "The defect's energy in the perfect crystal less that at its best place found at the core, each over the same cell without it, so that a positive value means attraction. The defect is defined by the atoms added and removed, and may take any shape. The main value has the Fermi level at the middle of each method's own gap, and on each side the charge that HSE06 makes stable there, among those found. The cores' own bands keep their filling.", "cell": "A periodic cell of 576 atoms, 17.3 Å long along the line, has two straight dislocations of opposite sign, joined by a ribbon of intrinsic stacking fault. Each lies 21 Å from the nearest other, and the cell was strained to cancel its mean stress, except along the line. The two cores are chemically unlike, and can carry opposite charges, which shifts each one's electrostatic potential. One dislocation takes the defect.", "method": "Plane-wave PAW DFT in our DFT code, at 0 K, with no vibrations or spin–orbit coupling. Every run has a cutoff of 330 eV (the middle of its fade, and below the program's default for many elements), with our DFT code's larger frozen core for Sb, and Gaussian smearing of 0.01 eV. r²SCAN relaxed the structures, at its own lattice. The values in HSE06 and a dielectric-dependent r²SCAN hybrid (6.4% exact exchange, which is 1/ε∞ in r²SCAN) are single points on those. Each supercell's energy follows our DFT code's search for lower electronic states, magnetic ones included. The reference is a perfect supercell of 576 atoms with the same length along the line. Forces are under 0.02 eV/Å, at the k-point (¼, ¼, ¼). Charged cells have Kumagai and Oba's correction, with r²SCAN's static permittivity (a mean of 16.8), and the two cells are aligned by the potential at the atoms farthest from the cores. A charge counts only where our own test finds its carriers bound to the defect, and not spread through the cell or along a core. A carrier that only a hybrid's own relaxation would trap is missed.", "search": "At the core the learned potential PET-MAD made 64 relaxations, from unlike sites and from random leaps. At each charge of the main search another learned potential relaxed 44 starts. DFT relaxed 23 structures: the lowest of those and some sites picked for their strain or bonding, and at other charges its own lowest and some with a bond opened, and some for their likeness to the crystal's best. The perfect crystal was searched likewise, with 3 in DFT.", "known_errors": "This kind of calculation missed its small check against measurements. In Si, r²SCAN binds neutral O 44% and neutral B 90% more strongly than measured, and neutral Au 53% more weakly, though measurements average over sites. A weaker check of sites, mostly against images of nitride alloys, passed with 9 of 10: in eight cases in GaN, AlN and diamond (four from one experiment) r²SCAN puts the solute on the observed side of the core, as its size alone would, and in GaN it picks the dislocation that gathers more Al, but not the one that gathers more Mg. Binding energies in other hosts, and the charge levels, are unchecked. In 15 repeats, a cell with 1.8 times the atoms changed r²SCAN's binding by 0.025 eV (3%) on average, and by up to 0.08 eV (20%) for a charged dopant in GaAs. In 5, a longer line changed it by 0.016 eV (1%) on average. In 29 random cases, two searches from different seeds, one twice as wide and neither with exchanges of atoms, gave main values within 0.05 eV in 25. For a vacancy and an interstitial in SiC they differed by 0.6 and 0.7 eV (19 and 66%). In 6 cases the energy at some charge differed by over 0.1 eV, so the other charges and the levels are less sure. On 67 bindings in 14 semiconductors, r²SCAN in VASP differed by 0.024 eV (2%) on average, and at most by 0.18 eV (43%), for Cu in InP. That leaves out five in which VASP ended in another spin state, and those in which it gave no value. In 58 tests of r²SCAN, PBEsol and RPBE on small cells, these settings gave forces within 0.5% of those at 600 eV with the default cores.", "doubts": ["A charged defect's binding here includes the electrostatic potential of a charged line, which depends on the distance to the other core, and in a real crystal on its screening.", "Some of these results are doubtful; see the notes after them."], "charge": {"at_the_core": -1, "in_the_perfect_crystal": -1}, "binding_energy_eV": {"r²SCAN": -0.21, "HSE06": -0.24, "dielectric-dependent r²SCAN hybrid": -0.22}, "agreement": "All find repulsion. They span 0.03 eV, or 13% of their mean size.", "by_charge": {"+3": {"r²SCAN at the core": "leaves holes in a band", "r²SCAN in the perfect crystal": "not calculated"}, "+1": {"r²SCAN at the core": "4 Ga at 2.37–2.42 Å, 0.0 μB", "r²SCAN in the perfect crystal": "leaves holes in a band"}, "0": {"r²SCAN at the core": "leaves holes in a band", "r²SCAN in the perfect crystal": "leaves holes in a band"}, "−1": {"r²SCAN at the core": "4 Ga at 2.38–2.41 Å, 0.0 μB", "r²SCAN in the perfect crystal": "4 Ga at 2.42–2.43 Å, 0.0 μB", "binding_eV": {"r²SCAN": -0.21, "HSE06": -0.24}}}, "charge_levels": {"about": "Transitions between the charges that count, in eV above the perfect crystal's valence edge, so with no shallow, hydrogen-like ones. HSE06 has only the charges that r²SCAN makes stable in or near its gap, at the core or in the crystal. The core's are given only within the window in which the clean core stays neutral, as judged by the clean array's bands and by opening a bond to trap two carriers.", "r²SCAN": {"crystal's_gap": 0.42, "in_the_perfect_crystal": "none found", "window": [0.07, 0.37], "at_the_core": {"+1/−1": 0.1}, "binding_eV_with_the_Fermi_level_at_the_window's_ends": [-0.14, -0.21]}, "HSE06": {"crystal's_gap": 0.78, "in_the_perfect_crystal": "none found", "window": [0.1, 0.68], "at_the_core": {"+1/−1": 0.33}, "binding_eV_with_the_Fermi_level_at_the_window's_ends": [0.22, -0.24]}}, "by_place": {"about": "r²SCAN's binding at each unlike place that it relaxed, with the charge −1 there and in the perfect crystal. It leaves out 1 where the defect didn't hold that charge or the other dislocation changed, which may be lower.", "columns": ["x from the core's middle (Å)", "y", "the clean site's volume (% over the crystal's)", "nearest atoms", "binding (eV)"], "rows": [[12.4, 9.9, 0.2, "4 Ga at 2.42–2.43 Å", 0.0, "between the dislocations"], [3.6, 2.9, -3.3, "4 Ga at 2.38–2.41 Å", -0.21], [-2.7, -4.3, 1.5, "4 Ga at 2.44–2.47 Å", -0.21], [-3.6, 2.8, -1.1, "4 Ga at 2.38–2.45 Å", -0.23], [1.3, -4.2, 5.1, "4 Ga at 2.45–2.49 Å", -0.25], [-4.5, -0.7, -2.6, "4 Ga at 2.40–2.45 Å", -0.26], [-2.5, -4.1, 6.9, "4 Ga at 2.45–2.53 Å", -0.34], [0.8, -0.7, 2.6, "4 Ga at 2.40–2.49 Å", -0.43]]}, "structures_in_r²SCAN": {"about": "Of the main states. Atoms are given in Å from the guest, with z along the line, and at the core y normal to {111}. The crystal's nearest neighbours are 2.66 Å apart. A Löwdin charge depends on its basis, and suits only a comparison of the two places.", "clean_core": {"period_ang": 8.67, "in_8.67_ang_of_line": {"rings_of_3_4_5_or_7_atoms": {"5": 4, "7": 8}, "atoms_without_their_four_usual_neighbours": {"Ga bonded to 1 Ga and 3 Sb": 4}}, "shortest_and_longest_bonds_ang": {"Ga–Sb": [2.61, 2.79], "Ga–Ga": [2.49, 2.5]}, "least_and_greatest_bond_angle_deg": [91, 135]}, "at_the_core": {"ang_from_the_core's_middle": 4.6, "side": "the extra half-plane's (compressed)", "clean_site's_Voronoi_volume_percent_over_the_crystal's": -3.3, "clean_site's_neighbours": {"Ga": 4}, "electron's_potential_energy_at_the_clean_site_over_the_far_atoms'_eV": 0.39, "nearest_atoms": "4 Ga at 2.38–2.41 Å", "ang_off_its_site": 0.02, "host_atoms_that_moved_over_0.3_bonds": 0, "Lowdin_charge_e": -0.02, "moment_added_to_the_cell_muB": 0.0, "charge_correction_eV": 0.03, "atoms": ["Si 0.00 0.00 0.00", "Ga 2.26 0.74 -0.01", "Ga -1.12 0.86 1.94", "Ga -0.47 -2.33 0.32", "Ga -1.09 0.68 -2.03", "Ga -2.77 -2.54 1.30", "Sb 0.56 -3.54 -1.93", "Sb -3.58 -0.06 2.00", "Sb 3.58 -0.13 -2.14", "Sb -1.16 3.36 -2.19", "Sb 3.60 -0.12 2.12", "Sb -0.09 -0.11 4.22", "Sb 2.54 3.39 -0.01", "Sb -1.14 3.48 2.15", "Sb -3.63 -0.09 -2.31", "Sb 0.89 -3.62 2.20", "Sb -0.09 -0.12 -4.35", "Ga 3.16 -2.77 -2.11"]}, "in_the_perfect_crystal": {"nearest_atoms": "4 Ga at 2.42–2.43 Å", "ang_off_its_site": 0.01, "host_atoms_that_moved_over_0.3_bonds": 0, "Lowdin_charge_e": -0.01, "moment_added_to_the_cell_muB": 0.0, "charge_correction_eV": 0.03, "atoms": ["Si 0.00 0.00 0.00", "Ga 0.00 -2.42 0.00", "Ga 2.29 0.81 0.00", "Ga -1.14 0.81 1.98", "Ga -1.14 0.81 -1.98", "Sb 1.23 -3.50 -2.13", "Sb 1.23 -3.50 2.13", "Sb 3.71 0.01 2.13", "Sb 3.71 0.01 -2.13", "Sb 2.48 3.49 0.00", "Sb -2.46 -3.50 0.00", "Sb -1.24 3.49 2.15", "Sb -3.70 0.01 -2.15", "Sb -1.24 3.49 -2.15", "Sb -3.70 0.01 2.15", "Sb -0.02 0.01 4.29", "Sb -0.02 0.01 -4.29"]}}, "notes_on_the_results": {"doubts": ["The defect is hardly bound or is repelled, so the value is only that of the best place tried, 5 Å from the core's middle, and would tend to zero farther out.", "Our DFT code warned of gap_may_close in HSE06 and the dielectric-dependent r²SCAN hybrid."]}, "run_times": ["r²SCAN relaxation of the host alone in the dipole's cell, with a search for lower electronic states, in our DFT code (576 atoms): 64 s on one H100.", "a search of a defect's sites and shapes, with the learned potential PET-MAD, 2 runs (576 atoms): 141 to 220 s each on 16 vCPUs (AMD EPYC, Intel Xeon).", "r²SCAN relaxation of the defect in the dipole's cell, with a search for lower electronic states, in our DFT code, 23 runs (576 atoms): 61 to 211 s each on one H100.", "relaxations with a learned potential, and not DFT, 7 runs (576 atoms): 2 to 13 s each on one shared H100.", "r²SCAN relaxation of the host after the guest has left, in the dipole's cell, with a search for lower electronic states, in our DFT code (576 atoms): 88 s on one H100.", "HSE06 single point of the defect in the dipole's cell, with a search for lower electronic states, in our DFT code, 3 runs (576 atoms): 143 to 147 s each on one H100.", "HSE06 single point of the host alone in the dipole's cell, with a search for lower electronic states, in our DFT code (576 atoms): 132 s on one H100.", "r²SCAN relaxation of carriers that the clean core traps, in the dipole's cell, with a search for lower electronic states, in our DFT code, 2 runs (576 atoms): 65 to 146 s each on one H100.", "HSE06 single point of carriers that the clean core traps, in the dipole's cell, with a search for lower electronic states, in our DFT code (576 atoms): 147 s on one H100.", "dielectric-dependent r²SCAN hybrid single point of the defect in the dipole's cell, with a search for lower electronic states, in our DFT code (576 atoms): 177 s on one H100.", "dielectric-dependent r²SCAN hybrid single point of the host alone in the dipole's cell, with a search for lower electronic states, in our DFT code (576 atoms): 180 s on one H100.", "r²SCAN relaxation of the host alone in the perfect supercell, with a search for lower electronic states, in our DFT code (576 atoms): 57 s on one H100.", "r²SCAN relaxation of the defect in the perfect supercell, with a search for lower electronic states, in our DFT code, 3 runs (576 atoms): 60 to 76 s each on one H100.", "HSE06 single point of the defect in the perfect supercell, with a search for lower electronic states, in our DFT code (576 atoms): 143 s on one H100.", "HSE06 single point of the host alone in the perfect supercell, with a search for lower electronic states, in our DFT code (576 atoms): 136 s on one H100.", "dielectric-dependent r²SCAN hybrid single point of the defect in the perfect supercell, with a search for lower electronic states, in our DFT code (576 atoms): 175 s on one H100.", "dielectric-dependent r²SCAN hybrid single point of the host alone in the perfect supercell, with a search for lower electronic states, in our DFT code (576 atoms): 161 s on one H100."]}